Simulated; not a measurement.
{"formula": "Na5InSe4", "space_group": "P2_1/m", "property": "orbital make-up of the electronic states", "method": {"name": "r²SCAN+rVV10, with Löwdin's projections of the states", "program": "our DFT code", "known_error": "In our tests on 61 crystals, our DFT code and VASP agreed within 0.05 eV on a centre and 1 point on a share nine times in ten, but another choice of orbitals often changes a share by 10 to 60% of itself, and typically moves a centre by 0.1 eV, or by 0.3 for an early metal's d and 0.7 for a metal's p."}, "notes": ["Our DFT code projects the states on free atoms' orbitals, made orthogonal by Löwdin's method, and our own script averages over energy, so counts and shares are approximate.", "A shell's centre is the mean energy of the middle 80% of its filled states, over all its element's atoms, and its marks are the means around their 10% and 90% points. Its count includes its share of the bonds, so a formally empty shell has one too.", "Energies are from the valence-band top, and states are counted down to −17 eV. A shell may have gaps between its marks, so its centre is a mean and needn't be a level. Weight in a distant band can pull a mark far out, and the centre too.", "The shares of the highest filled and the lowest empty state are means over any states that are degenerate with them. Those within 0.3 eV can differ, since a flatter band nearby can outweigh that state.", "These states are calculated without spin–orbit coupling, which would split In 5p and Se 4p.", "The remaining notes are on the crystal's structure and ground state.", "The gap in r²SCAN+rVV10 is typically 20 to 30% too narrow, by our tests."], "caution": "Some of these results are doubtful; see the notes after them.", "structure": {"cell": {"a": 6.956, "b": 9.152, "c": 8.061, "beta": 90.58}, "sites": [["Na", "2a", 0, 0, 0], ["Na", "2e", 0.0191, 0.25, 0.4811], ["Na", "2e", 0.3348, 0.25, 0.8373], ["Na", "4f", 0.3463, 0.5169, 0.3347], ["In", "2e", 0.6382, 0.25, 0.1739], ["Se", "2e", 0.2636, 0.25, 0.1779], ["Se", "2e", 0.7665, 0.25, 0.8721], ["Se", "4f", 0.2286, 0.5183, 0.6727]], "relaxed_in": "r²SCAN+rVV10", "starting_structure": "a calculated one from the Open Quantum Materials Database"}, "values": {"filled_shells": {"In 5s": {"electrons_per_atom": 1.0, "centre_eV": -5.47, "lower_mark_eV": -11.9, "upper_mark_eV": -4.5}, "In 5p": {"electrons_per_atom": 1.7, "centre_eV": null, "lower_mark_eV": null, "upper_mark_eV": -1.5}, "Se 4p": {"electrons_per_atom": 5.1, "centre_eV": -1.23, "lower_mark_eV": -2.8, "upper_mark_eV": -0.4}}, "shares_within_0.3_eV_of_the_valence_band_top_percent": {"Se 4p": 97, "In 5p": 1, "the rest": 2}, "shares_within_0.3_eV_of_the_conduction_band_bottom_percent": {"Se 4p": 22, "In 5s": 16, "In 5p": 1, "the rest": 61}, "shares_of_the_highest_filled_state_percent": {"Se 4p": 98, "the rest": 2}, "shares_of_the_lowest_empty_state_percent": {"Se 4p": 15, "In 5s": 14, "In 5p": 1, "the rest": 70}}, "ground_state": {"method": "r²SCAN+rVV10", "program": "our DFT code", "energy_above_hull_meV_per_atom": 0, "magnetic_order": "none"}, "notes_on_the_results": {"notes": ["Part of In 5p lies far down, among the s bands, which pull its lower mark down to −11.4 eV, and can pull its centre too, which comes out at −4.45 eV, so neither is given as a value.", "The rest of the states lies in shells that aren't named, such as most elements' outer s, or in no orbital, as between the atoms. At the conduction-band bottom it is so large that the named shells are a poor description. Most metals' empty p shells aren't projected on, so their neighbours' counts and shares take in part of that weight."]}, "run_times": {"this_property": ["Our DFT code, r²SCAN+rVV10 single point with density of states (20 atoms, 36 k-points, 336-point k-mesh for the density of states): 1.7 min on 16 vCPUs (Intel Xeon)."]}}